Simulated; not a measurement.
{"formula": "ScGe2", "space_group": "Cmcm", "property": "electron–phonon coupling and superconductivity", "method": {"name": "Harmonic phonons and their coupling to the electrons by linear response in r²SCAN, without spin–orbit coupling, and then the isotropic Eliashberg equations, with an assumed μ* of 0.13, the conventional value (arXiv:cond-mat/9604124), which we take at the phonons' root mean square energy", "program": "dft", "known_error": "In our tests on 39 superconductors it gave 0.3 to 5.5 times the measured transition temperature, and typically 1.3 times, on 20 its λ was typically 1.5 times the value inferred from experiment, and a few metals that hardly superconduct, or don't, got transitions of up to 12 K."}, "notes": ["The mesh of phonons stands for a supercell 11 Å wide. The electrons' smearing of 0.4 eV, with which the phonons were calculated, can hide a weak charge-density wave. For the sums over the Fermi surface, the phonons and their coupling were interpolated onto a much denser mesh.", "Our own script gets the gap at 0 K, which is Δ and not 2Δ, from the isotropic transition by Mitrović's fit, the coherence length from that gap, and the penetration depth from λ and the plasma energy, as means over directions for a crystal without defects."], "caution": "Some of these results are doubtful; see the notes after them.", "values": {"electron_phonon_coupling_lambda": 0.5, "lambda_by_the_element_that_moves": {"Sc": 0.13, "Ge": 0.37}, "three_lowest_branches_share_of_lambda_percent": 22, "most_strongly_coupled_share_of_the_zone_that_gives_half_of_lambda_percent": 44, "superconducting_temperature_K": 1.2, "superconducting_temperature_at_other_mu_star_K": {"0.10": 2.1, "0.16": 0.61}, "superconducting_temperature_anisotropic_K": 1.3, "superconducting_temperature_by_mcmillans_formula_K": 1.4, "superconducting_temperature_by_allen_and_dynes_formula_K": 1.4, "superconducting_gap_meV": 0.18, "gap_spread_percent": 43, "london_penetration_depth_nm": 43, "coherence_length_nm": 580, "sommerfeld_coefficient_with_phonon_enhancement_mJ_per_K2_per_mol_of_formula_units": 3.9, "states_of_both_spins_at_fermi_level_per_eV_per_atom": 0.37, "plasma_energy_eV": 5.6, "root_mean_square_fermi_speed_1e6_m_per_s": 0.77, "coupling_weighted_logarithmic_mean_phonon_energy_meV": 17, "coupling_weighted_root_mean_square_phonon_energy_meV": 19, "lambda_times_mean_square_phonon_energy_meV2": 190, "phonon_energy_below_which_half_of_lambda_lies_meV": 17, "highest_phonon_energy_meV": 34}, "structure": {"cell": {"a": 3.862, "b": 15.099, "c": 3.786}, "sites": [["Sc", "4c", 0, 0.103, 0.25], ["Ge", "4c", 0, 0.4444, 0.25], ["Ge", "4c", 0, 0.7482, 0.25]], "relaxed_in": "r²SCAN", "starting_structure": "a calculated one from the Materials Project"}, "measured": ["The measured superconducting critical temperature is 1.3 K (quoted by Winiarski et al., arXiv:1607.07603, 2016)."], "ground_state": {"method": "r²SCAN", "program": "dft", "energy_above_hull_meV_per_atom": 21, "magnetic_order": "none"}, "notes_on_the_results": {"notes": ["The anisotropic transition temperature is from equations that let the gap vary over the Fermi surface, and follow the density of states away from the Fermi level. At a quarter of that temperature, the middle 90% of the states at the Fermi level have gaps of 0.16 to 0.25 meV, a spread of 43% of their mean.", "With an eighth of the points on the mesh for the Fermi surface, λ comes out 1% lower, and the transition within 0.1 K. The full mesh's density of states is within 3% of the converged one. The phonons' own mesh wasn't refined. The phonons were calculated directly at none of the wavevectors that would double the primitive cell, so an instability there could be missed.", "The remaining notes are on the crystal's structure and ground state.", "An estimate puts this formula's other structure higher. It rests on a stored DFT result in the DFT code's r²SCAN."]}, "run_times": {"this_property": ["r²SCAN single point, 2 runs (6 atoms): 5 s (72 k-points) and 12 s (800 k-points) on 4 vCPUs (AMD EPYC).", "r²SCAN relaxation (6 atoms, 384 k-points, 5 steps): 14 s on 4 vCPUs (AMD EPYC).", "r²SCAN relaxation (6 atoms, 800 k-points, 5 steps): 10 s on 16 vCPUs (AMD EPYC).", "r²SCAN DFPT electron–phonon coupling with its ground state, Boltzmann resistivity and Eliashberg equations (6 atoms, 405 k-points, 15-point q-mesh, 7,680-point fine k- and q-mesh): 59 min on 60 vCPUs (Intel Xeon).", "Together these used 59 vCPU-hours."]}}